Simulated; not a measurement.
{"formula": "MgIrGa", "space_group": "I2_12_12_1", "property": "optical response and colour of a metal", "method": {"name": "r²SCAN", "program": "dft", "known_error": "In our tests on 21 metals, its reflectance near 633 nm missed the measured one by 4 percentage points in the median, but by 19 to 28 in copper, TiN and AuAl₂, and in an earlier test by 38 in VN."}, "notes": ["The spectrum is that of independent particles, without local fields or spin–orbit coupling. The free electrons' damping isn't calculated, but taken as 0.1 eV. The transitions between bands are smeared by 0.1 eV, and their lifetimes, which would smooth peaks and dips, are left out.", "A reflectance is a flat surface's at normal incidence, and the colour is that of its mirror reflection in daylight. They and ε are means over polarisations. The film is free-standing and has that mean ε, and the sunlight is AM1.5G. The sphere is far smaller than the wavelength, and a value for a range is a mean over photon energy.", "The lowest plasmon is taken as the first energy at which ε₁ rises through zero with an ε₂ under 2, or under 5 if that zero is sharp. The strongest peak of energy loss can lie far higher. Over 8 eV ε₁ often grazes zero, so the plasmon can be many eV wide, and another zero could have counted. Its energy hasn't been tested against measurement."], "structure": {"cell": {"a": 5.092, "b": 5.59, "c": 6.72}, "sites": [["Mg", "4c", 0, 0.25, 0.109], ["Ir", "4a", 0.5313, 0, 0.25], ["Ga", "4b", 0.25, 0.773, 0]], "relaxed_in": "r²SCAN", "starting_structure": "a calculated one from the Alexandria database"}, "values": {"unscreened_plasma_energy_of_free_electrons_eV": 3.9, "least_unscreened_plasma_energy_over_polarisations_eV": 2.98, "polarisation_of_plasmon_and_onset": "along c", "lowest_plasmon_eV": 17.55, "interband_onset_eV": null, "reflectance_percent": {"450 nm": 48, "550 nm": 51, "633 nm": 55, "650 nm": 56}, "permittivity_at_633_nm": {"ε1": -4.6, "ε2": 12}, "interband_ε2": {"0.5 eV": 125, "0.75 eV": 68, "1 eV": 39, "1.25 eV": 24, "1.5 eV": 18, "2 eV": 12, "3 eV": 8.8, "5 eV": 8.9}, "plasmonic_quality_−ε1/ε2_at_633_nm": 0.38, "colour_CIELAB": {"L*": 77, "a*": 1, "b*": 4, "C*": 5}, "sunlight_absorbed_by_an_opaque_piece_percent": 40, "daylight_through_a_10_nm_film_percent": 36, "width_of_hyperbolic_range_eV": 0.0, "absorption_of_a_small_sphere_in_water_um2_per_um3": {"400 to 700 nm": 19, "700 to 1350 nm": 5.9}, "mean_interband_ε2_from_800_to_2500_nm": 48}, "ground_state": {"method": "r²SCAN", "program": "dft", "energy_above_hull_meV_per_atom": 30, "magnetic_order": "none"}, "notes_on_the_results": {"notes": ["The free electrons' plasma energy is 3.90 eV (3.9 along a, 3.0 along b and 4.6 along c). The plasmon is given for light polarised along c, where the crystal conducts best. That polarisation's ε₁ first rises through zero at 0.28 eV, but with an ε₂ of 267 that is too damped to count as a plasmon. The lowest zero that is sharp, or has little loss, is the plasmon at 17.55 eV.", "Up to 8 eV, the mean ε₂ of the transitions between bands has local peaks of 144 at 0.4 eV and 10 at 5.3 eV. For light polarised along c, the ε₂ of the transitions between bands is already over 1 at 0.3 eV, the lowest energy that is looked at, so no onset is given. A clear window, in which it stays under 1 just above the plasmon, is looked for only where the plasmon lies under 5 eV.", "At 633 nm, by axis, ε is −5.8 + 15i along a, 5.7 + 9.2i along b and −14 + 12i along c. Depending on the polarisation, it reflects 58% along a, 35% along b and 73% along c, a contrast of 39 points by the unrounded values.", "The absorption of a small sphere of it in water has no strong, clear peak between 0.5 and 5 eV, but rises to 46 μm² per μm³ by 5 eV. The sphere's plasmon needs ε₁ near −3.5 and a small ε₂.", "From 1.57 eV to 3.84 eV, ε₁ is negative for one polarisation and positive for another, and that is the widest of several such stretches. But to count as hyperbolic it has to be larger in size than ε₂ in both, and no such range is 0.05 eV wide. Within that stretch it comes nearest at 2.04 eV, where ε is −4.7 + 14i along a, 6.3 + 9.8i along b and −12 + 12i along c."]}, "run_times": {"this_property": ["r²SCAN single point with independent-particle optics (6 atoms, 9×9×9 k-mesh, 81 bands, k·p interpolation between the k-points): 54 s on 4 vCPUs (AMD EPYC)."]}}